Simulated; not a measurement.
{"formula": "Rb3PbZn2F9", "space_group": "P-3m1", "property": "electric field gradients and quadrupole couplings", "method": {"name": "r²SCAN", "program": "dft", "known_error": "In our tests on 74 crystals, 83 quadrupole couplings of various elements lay typically 10% from the measured ones, and within 25% four times in five, though small ones can be far off."}, "notes": ["The gradients are for atoms at rest. Vzz is the tensor's principal value of largest size. A coupling is the size of eQVzz/h, for the isotope's tabulated quadrupole moment Q (Stone, IAEA, INDC(NDS)-0833, 2021). A site's number counts its element's sites in the structure's order.", "Spin–orbit coupling is left out, which can move the gradients at and beside Pb. In our tests it moved some heavy elements' by next to nothing, and Bi's in Bi₂Se₃ by over half.", "We haven't compared a gradient at Pb with measurement, so the known error doesn't cover it.", "The remaining notes are on the crystal's structure and ground state.", "Without spin–orbit coupling, the gap in r²SCAN of a halide of Tl or Pb is typically about 10% too narrow.", "With spin–orbit coupling a gap in r²SCAN is usually too narrow, so it needn't be nearer the real one than the gap without."], "structure": {"cell": {"a": 6.051, "c": 7.641}, "sites": [["Rb", "1a", 0, 0, 0], ["Rb", "2d", "1/3", "2/3", 0.3127], ["Pb", "1b", 0, 0, 0.5], ["Zn", "2d", "1/3", "2/3", 0.852], ["F", "3e", 0.5, 0, 0], ["F", "6i", 0.1786, 0.8214, 0.6957]], "relaxed_in": "r²SCAN", "starting_structure": "a calculated one from the Alexandria database"}, "values": {"sites": {"Rb1": {"Vzz_1e21_V_per_m2": 0.85, "asymmetry": 0.0, "isotope": "87Rb", "quadrupole_coupling_size_MHz": 2.73, "highest_NQR_line_MHz": 1.37}, "Rb2": {"Vzz_1e21_V_per_m2": 1.01, "asymmetry": 0.0, "isotope": "87Rb", "quadrupole_coupling_size_MHz": 3.26, "highest_NQR_line_MHz": 1.63}, "Pb": {"Vzz_1e21_V_per_m2": -6.94, "asymmetry": 0.0}, "Zn": {"Vzz_1e21_V_per_m2": 0.41, "asymmetry": 0.0, "Vzz_axis": "along c", "isotope": "67Zn", "quadrupole_coupling_size_MHz": 1.22, "highest_NQR_line_MHz": 0.367}, "F1": {"Vzz_1e21_V_per_m2": 9.64, "asymmetry": 0.02}, "F2": {"Vzz_1e21_V_per_m2": 6.89, "asymmetry": 0.04}}}, "ground_state": {"method": "r²SCAN", "program": "dft", "energy_above_hull_meV_per_atom": 22, "magnetic_order": "none"}, "run_times": {"this_property": ["r²SCAN single point with electric field gradients (15 atoms, 144 k-points): 17 s on 4 vCPUs (Intel Xeon)."]}}